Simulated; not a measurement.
{"formula": "ScMn2Al10", "space_group": "Cmcm", "property": "orbital make-up of the electronic states", "method": {"name": "r²SCAN, with Löwdin's projections of the states", "program": "our DFT code", "known_error": "In our tests on 61 crystals, our DFT code and VASP agreed within 0.05 eV on a centre and 1 point on a share nine times in ten, but another choice of orbitals often changes a share by 10 to 60% of itself, and typically moves a centre by 0.1 eV, or by 0.3 for an early metal's d and 0.7 for a metal's p."}, "notes": ["Our DFT code projects the states on free atoms' orbitals, made orthogonal by Löwdin's method, and our own script averages over energy, so counts and shares are approximate.", "A shell's centre is the mean energy of the middle 80% of its filled states, over all its element's atoms, and its marks are the means around their 10% and 90% points. Its count includes its share of the bonds, so a formally empty shell has one too.", "Energies are from the Fermi level, and states are counted down to −12 eV, or −17 for Sc 3d and Al 3p. A shell may have gaps between its marks, so its centre is a mean and needn't be a level. Weight in a distant band can pull a mark far out, and the centre too.", "Densities of states are of both spins, and are converged to about 5%, except beside narrow peaks and in dips. Those at the Fermi level are averaged over about 0.1 eV, so beside a steep edge they take in its tail.", "The rest of the states lies in shells that aren't named, such as most elements' outer s, or in no orbital, as between the atoms. Most metals' empty p shells aren't projected on, so their neighbours' counts and shares take in part of that weight.", "The d shell of Sc is wide enough to take in part of the neighbours' states, so its weight in the filled states and at the Fermi level can be too high.", "The remaining notes are on the crystal's structure and ground state.", "r²SCAN can give a metal moments that are too large, or that the real one lacks, and can choose the wrong order."], "values": {"filled_shells": {"Sc 3d": {"electrons_per_atom": 1.9, "centre_eV": -1.96, "lower_mark_eV": -5.3, "upper_mark_eV": -0.3}, "Mn 3d": {"electrons_per_atom": 6.0, "centre_eV": -2.15, "lower_mark_eV": -4.1, "upper_mark_eV": -0.7}, "Al 3p": {"electrons_per_atom": 2.2, "centre_eV": -4.06, "lower_mark_eV": -8.3, "upper_mark_eV": -0.9}}, "states_at_the_fermi_level_per_eV_per_atom": 0.41, "mean_states_per_eV_per_atom_in_ranges_from_the_fermi_level": {"−1.5 to 0 eV": 0.49, "−0.3 to 0 eV": 0.38, "0 to 0.3 eV": 0.47, "0 to 1.5 eV": 0.47}, "shares_at_the_fermi_level_percent": {"Al 3p": 37, "Mn 3d": 33, "Sc 3d": 13, "the rest": 17}, "states_at_the_fermi_level_per_eV_per_atom_of_its_element": {"Sc 3d": 0.71, "Mn 3d": 0.88, "Al 3p": 0.2}}, "structure": {"cell": {"a": 8.936, "b": 10.173, "c": 8.955}, "sites": [["Sc", "4c", 0, 0.1335, 0.25], ["Mn", "8d", 0.25, 0.25, 0], ["Al", "8e", 0.2291, 0, 0], ["Al", "8f", 0, 0.148, 0.5956], ["Al", "8f", 0, 0.373, 0.0407], ["Al", "8g", 0.1547, 0.6295, 0.25], ["Al", "8g", 0.2252, 0.3628, 0.25]], "relaxed_in": "r²SCAN", "starting_structure": "a calculated one from the Alexandria database"}, "ground_state": {"method": "r²SCAN", "program": "our DFT code", "energy_above_hull_meV_per_atom": 34, "magnetic_order": "antiferromagnetic"}, "notes_on_the_results": {"notes": ["Within 1.5 eV of the Fermi level the density of states, per eV and atom and averaged over about 0.1 eV, is highest (0.58) at −0.70 eV. Within 1.5 eV of the Fermi level it is lowest (0.36) at −0.30 eV."]}, "run_times": {"this_property": ["Our DFT code, r²SCAN single point with density of states (52 atoms, 4×4×4 k-mesh, 448-point k-mesh for the density of states, spin-polarised): 7.0 min on 16 vCPUs (AMD EPYC)."]}}